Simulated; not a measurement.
{"formula": "YScTeS", "space_group": "R3m", "property": "band gap", "method": {"name": "HSE06, without phonons or spin–orbit coupling, but for the values that name the coupling", "program": "dft", "known_error": "In our tests HSE06 closed several narrow gaps, of up to 0.3 eV, and an optical one of 0.75 eV. A zero can also be false where the real crystal has a lower symmetry."}, "notes": ["The calculation keeps the crystal's symmetry, so it could miss a gap that needs orbitals or charges to order, or atoms to pair."], "structure": {"cell": {"a": 3.914, "c": 20.891}, "sites": [["Y", "3a", 0, 0, 0], ["Sc", "3a", 0, 0, 0.196], ["Te", "3a", 0, 0, 0.4344], ["S", "3a", 0, 0, 0.5957]], "relaxed_in": "r²SCAN", "starting_structure": "a calculated one from the Alexandria database"}, "values": {"band_gap_eV": 0.0, "band_gap_with_spin_orbit_eV": 0.0}, "ground_state": {"method": "r²SCAN", "program": "dft", "energy_above_hull_meV_per_atom": 61, "band_gap_eV": 0.0, "band_gap_with_spin_orbit_eV": 0.0, "magnetic_order": "none"}, "notes_on_the_results": {"notes": ["The valence and conduction bands overlap, by at least 0.34 eV.", "When HSE06 is made self-consistent with spin–orbit coupling, any gap is still under 0.05 eV."]}, "run_times": {"this_property": ["HSE06 single point with band energies (4 atoms, 196 k-points, bands at 9 k-points): 19 s on 16 vCPUs (AMD EPYC).", "HSE06+SOC single point with band energies (4 atoms, 196 k-points, bands at 2 k-points): 2.6 min on 16 vCPUs (AMD EPYC).", "Together these used 47 vCPU-minutes."]}}